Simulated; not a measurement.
{"formula": "LiMo3O8", "space_group": "C2/m", "property": "band gap", "method": {"name": "HSE06, without phonons or spin–orbit coupling", "program": "dft", "known_error": "In our one test on a magnet of a 4d or 5d metal HSE06's gap was about 2 eV wider than the measured one, and in 44 magnetic insulators of 3d metals it missed by 0.7 eV on average."}, "notes": ["Whether the gap is direct is judged in the zone of the magnetic cell, which is twice as large as the crystal's primitive cell and folds its bands.", "An atomic sphere holds only a third to three quarters of a 4d or 5d ion's spin.", "The remaining notes are on the crystal's structure and ground state.", "The gap in r²SCAN+U may be too narrow, but a U on Mo or W can also open a gap in a crystal that is really a metal.", "r²SCAN+U can choose the wrong magnetic order, or give one to a crystal that really has none."], "caution": "Some of these results are doubtful; see the notes after them.", "structure": {"cell": {"a": 8.811, "b": 5.821, "c": 6.436, "beta": 92.13}, "sites": [["Li", "2a", 0, 0, 0], ["Mo", "2c", 0, 0, 0.5], ["Mo", "4i", 0.3535, 0, 0.2481], ["O", "4i", 0.2338, 0, 0.4618], ["O", "4i", 0.2428, 0, 0.0239], ["O", "8j", 0.0274, 0.2468, 0.7405]], "relaxed_in": "r²SCAN+U (U = 2.7 eV on Mo)", "starting_structure": "a calculated one from the Alexandria database"}, "values": {"band_gap_eV": 2.26, "gap_type": "direct", "least_direct_gap_eV": 2.26, "sizes_of_the_largest_moments_within_atomic_spheres_μB": {"Mo": 1.64}}, "ground_state": {"method": "r²SCAN+U", "program": "dft", "energy_above_hull_meV_per_atom": 30, "band_gap_eV": 2.38, "magnetic_order": "antiferromagnetic"}, "notes_on_the_results": {"notes": ["HSE06 can hold up moments and open a false gap in a compound of a 4d or 5d metal that is really a metal, as many ruthenates and molybdates are.", "The remaining notes are on the crystal's structure and ground state.", "Learned potentials relaxed some other structures of this formula and put them higher, and DFT didn't calculate them, so one may still be lower."]}, "run_times": {"this_property": ["HSE06 single point with band energies (24 atoms, 24 k-points, bands at 4 k-points, spin-polarised): 34 s on 16 vCPUs (AMD EPYC).", "PBEsol+U single point (24 atoms, 12 k-points, spin-polarised): 19 s on 4 vCPUs (Intel Xeon).", "HSE06 single point (24 atoms, 24 k-points, spin-polarised): 18 s on 16 vCPUs (AMD EPYC).", "Together these used 15 vCPU-minutes."]}}